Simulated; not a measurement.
{"formula": "NaLiSnAs2", "space_group": "C2/m", "property": "effective masses", "method": {"name": "r²SCAN+rVV10 without spin–orbit coupling or phonons, as the bare bands' conductivity masses, averaged over each edge's carriers at 300 K", "program": "The DFT code and BoltzTraP2 26.3.1"}, "notes": ["A carrier's mass is the harmonic mean over directions.", "The distance to the next band is the least at one k-point, among the states within 0.1 eV of the edge.", "Spin–orbit coupling on its heavy atoms can change the masses markedly."], "caution": "Some of these results are doubtful; see the notes after them.", "values": {"electron_mass_mₑ": 0.088, "electron_masses_by_direction_mₑ": {"along b": 0.046, "at 16° from [101]": 0.11, "at 10° from [10−1]": 0.3}, "electron_density_of_states_mass_mₑ": 0.1, "effective_density_of_conduction_states_at_300_K_per_cm3": 8e+17, "conduction_bottom_at": "Γ", "distance_to_the_next_conduction_band_eV": 1.4, "hole_mass_mₑ": 0.58, "hole_masses_by_direction_mₑ": {"along b": 0.21, "at 18° from [101]": 3.7, "at 7° from [10−1]": 14}, "hole_density_of_states_mass_mₑ": 2.6, "effective_density_of_valence_states_at_300_K_per_cm3": 1e+20, "valence_top_at": "Γ", "distance_to_the_next_valence_band_eV": 0.19}, "structure": {"cell": {"a": 13.709, "b": 4.231, "c": 8.736, "beta": 102.91}, "sites": [["Na", "4i", 0.1366, 0, 0.1807], ["Li", "4i", 0.1878, 0, 0.5694], ["Sn", "4i", 0.4304, 0, 0.3032], ["As", "4i", 0.1535, 0, 0.8559], ["As", "4i", 0.3768, 0, 0.5818]], "relaxed_in": "r²SCAN+rVV10", "starting_structure": "a calculated one from the Alexandria database"}, "ground_state": {"method": "r²SCAN+rVV10", "program": "dft", "energy_above_hull_meV_per_atom": 41, "magnetic_order": "none"}, "notes_on_the_results": {"notes": ["The gap of these bands, 0.23 eV, is well under HSE06's with spin–orbit coupling, 0.48, so a light band's mass is probably too light.", "The remaining notes are on the crystal's structure and ground state.", "In r²SCAN+rVV10, a gap as narrow as this crystal's is often half the real one, or less."], "on_the_method": {"known_error": "These bands' gap is far from HSE06's, which our tests don't cover, and a light band's mass can then be off by a factor of two or more."}}, "run_times": {"this_property": ["r²SCAN+rVV10 single point with band energies, 6 runs (10 atoms, 108 k-points): from 9 s (bands at 64 k-points) to 20 s (bands at 276 k-points) on 16 vCPUs (Intel Xeon), summing to 93 s.", "r²SCAN+rVV10 single point with band energies (10 atoms, 108 k-points, bands at 1 k-point): 21 s on 4 vCPUs (Intel Xeon).", "BoltzTraP2, band interpolation and Boltzmann transport (10 atoms, 4 bands, 665 irreducible k-points): 25 s on 4 vCPUs (Intel Xeon).", "Together these used 28 vCPU-minutes."]}}